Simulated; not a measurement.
{"film": "amorphous SiOCN with 11% H", "guest": "Hf", "charge": "0", "method": "Plane-wave PAW DFT in our DFT code, at Γ, in fixed periodic cells with one added atom of the guest. Many starts were proposed by a learned potential, and r²SCAN found every structure here, with a cutoff of 330 eV, coarse grids and a held total spin. Energies are single points at those structures, with a free spin and the program's search for lower electronic states, in r²SCAN, r²SCAN+rVV10 and PBEsol at 570 eV, and in HSE06 and DD-PBE0 at 510 eV. (The cutoffs are smooth, and the program's warnings quote their upper ends, 10% higher.) Another method may prefer another site, spin or path than r²SCAN's. DD-PBE0 is PBE0 with 1/ε∞ of exact exchange, here 0.36. A full shell with a wide gap was tested for a magnetic state only in r²SCAN. There is no spin–orbit coupling, and no thermal or zero-point term. A cell's highest filled and lowest empty Kohn–Sham levels are given where they lie at the guest, shifted for its images, which can put them outside the gap.", "cells": "The film is modelled by 5 periodic cells, with no surface, which were chosen from 12 for a low energy and a wide gap. Each was built from chosen groups, with no dangling bond, by Wooten, Winer and Weaire's bond switching on our own rough springs, at a chosen 2.25 g/cm³, so its chemistry is assumed, and a deposited film has more defects. The learned potential PET-MAD-S 1.6 then relaxed each, with or without a brief anneal, and kept whichever of 40 or more local disturbances lowered it, and r²SCAN+rVV10 relaxed it to zero stress. This record uses 3 of them.", "check_against_measurements": "This film and charge haven't been checked. In the method's main check, which it missed, singly charged ions' barriers in SiO₂ and As₂Se₃ were about a quarter too low. Six looser comparisons were from 56% too low to 31% too high, and four disputed or doubtful measurements were missed by factors of 2 to 9.", "known_errors": "Cells' barriers scatter by a median 21% of their mean. A missed chain leaves a barrier too high, and a missed site too low. Searched twice as hard from another seed, 11 barriers under 2.8 eV moved by a mean of 7% (37% at worst). Higher ones are usually too high: 11 moved by a mean of 12% (39% at worst), mostly downwards. The RPA, at r²SCAN's structures, differed from 113 full shells' barriers by a mean of 4%, and VASP's r²SCAN from 14 barriers by 1%. In cells four times as large, 9 barriers at charge +1 moved by a mean of 1.4%, and 3 other saddles weren't found again. Real films have rarer and deeper traps, and other defects, than a few small cells do.", "film_alone": {"atoms_in_a_cell": {"Si": 40, "O": 40, "N": 18, "C": 10, "H": 14}, "density_g_per_cm3": 2.35, "r²SCAN_permittivity_at_Γ_as_a_median_of_three_cells": {"static": 4.79, "optical": 2.75}, "gap_at_Γ_eV": {"r²SCAN": 4.75, "r²SCAN+rVV10": 4.66, "PBEsol": 4.15, "HSE06": 5.63, "DD-PBE0": 7.36}}, "definitions": "A cell's barrier is the highest top on the lowest chain of hops found that takes the guest from its lowest site to a site at least 10 Å away, and counts from the lowest site. The search, in r²SCAN, pulled the guest from the low sites in many directions, ran elastic bands between some of them, converged the saddles that mattered, and relaxed to both sides of each. The other methods were run only at the first site and r²SCAN's one or two highest tops, so they can miss their own highest. It's that atom's own barrier, with no field and no other defect. The charge is the whole cell's, and the barrier has no correction for its images. The film's strain energy is that of its atoms as they stand, with the guest taken away, over the untouched film. Its lasting change compares the last site with the first, each emptied and relaxed. Two of the film's atoms count as bonded up to 0.33 Å over their covalent radii's sum, unless both are Si, Ge, B or P and they share two or more N, O or C neighbours. A bond is listed as broken or made only if their distance also changes by over 0.5 Å, and a metal's contacts with metals, Si or Ge aren't listed.", "this_charge's_mean_energy_over_the_stablest_at_mid-gap_eV": {"r²SCAN": 0.0, "HSE06": 0.0}, "mean_barrier_eV": {"r²SCAN": 4.95, "r²SCAN+rVV10": 4.9, "PBEsol": 4.56, "HSE06": 5.11, "DD-PBE0": 5.25}, "methods_spread_percent_of_r²SCAN's": 14, "methods_agree_on_the_cells'_order": true, "rates": {"about": "log₁₀ of the rate a second of such a move, from each method's mean barrier, with an assumed prefactor of 10¹³ a second, no field, and the film and the charge unchanged. An error of 0.2 eV is 1.5 powers of ten at 400 °C.", "100 °C": {"r²SCAN": -53.9, "r²SCAN+rVV10": -53.2, "PBEsol": -48.6, "HSE06": -56.0, "DD-PBE0": -57.9, "r²SCAN's_slowest_and_fastest_cells": [-63.3, -47.6]}, "400 °C": {"r²SCAN": -24.1, "r²SCAN+rVV10": -23.7, "PBEsol": -21.1, "HSE06": -25.3, "DD-PBE0": -26.3, "r²SCAN's_slowest_and_fastest_cells": [-29.3, -20.6]}}, "by_cell": {"cell 1": {"search": "20 paths that a learned potential proposed, 907 pulls (411 of them drawing together atoms of the film that had lost a bond) and 28 bands met 491 sites and 135 converged saddles, in 44,420 force calls, of which the last 7,235 gained little or nothing. It had gone on from a lower site that was found after it first ended.", "barrier_eV": {"r²SCAN": 5.65, "r²SCAN+rVV10": 5.61, "PBEsol": 5.13, "HSE06": 5.81, "DD-PBE0": 6.06}, "r²SCAN": {"lowest_site": {"film's_bonds_changed": {"broken": {"Si–O": 1, "N–H": 2, "C–H": 1}, "made": {"Si–H": 1, "N–H": 1}}, "neighbours_Å": "H 1.82, O 1.90, N 2.13, C 2.29, O 2.43", "guest's_Bader_charge_e": 2.46, "cell's_moment_μB": 0, "highest_filled_level": {"over_the_film's_valence_edge_eV": 0.09, "share_on_the_guest": 0.09}, "lowest_empty_level": {"over_the_film's_valence_edge_eV": 4.14, "share_on_the_guest": 0.51}, "film's_strain_energy_eV": 10.25, "atoms_within_3.6_Å_of_the_guest_xyz": "H -0.42 0.64 -1.65; O 1.82 0.47 0.28; N -0.85 1.66 1.03; C 0.28 -2.07 -0.92; O -0.28 -1.70 1.72; H -0.71 -2.54 -1.10; Si 0.57 -2.81 0.73; H -0.53 2.33 -1.85; Si -0.15 3.11 0.32; O 1.89 -0.51 -2.57; Si 2.69 1.66 1.00; Si -1.92 1.44 2.36; O -1.85 -0.12 2.89; Si 1.21 -2.01 -2.51; O -3.22 -0.81 -1.26; N -0.52 3.25 -1.40"}, "highest_top": {"distance_from_the_lowest_site_Å": 3.2, "film's_bonds_changed_since_then": {"broken": {"Si–H": 1, "N–H": 1}, "made": {"Si–O": 1, "N–H": 1, "C–H": 1}}, "neighbours_Å": "H 1.80, H 1.91, O 2.25, N 2.33", "guest's_Bader_charge_e": 1.75, "cell's_moment_μB": 0, "highest_filled_level": {"over_the_film's_valence_edge_eV": 2.36, "share_on_the_guest": 0.35}, "lowest_empty_level": {"over_the_film's_valence_edge_eV": 3.99, "share_on_the_guest": 0.43}, "film's_strain_energy_eV": 7.58, "atoms_within_3.6_Å_of_the_guest_xyz": "H -0.34 -0.50 -1.70; H -1.75 0.46 0.59; N -1.13 1.51 1.10; O 1.08 -1.97 -0.01; N 1.01 1.74 -1.17; H 0.69 2.56 -0.65; Si 2.64 1.36 -0.37; Si 2.48 -1.50 0.82; O 1.71 -1.12 2.27; H -0.65 -2.39 2.02; N 3.33 -0.09 0.36; Si -0.85 1.40 2.96; Si 0.60 1.96 -2.89; Si -2.14 2.78 0.44; Si 0.43 -3.57 0.15"}, "hops": [{"top_eV": 5.17, "top_is": "the highest point of a pull or a band, as no saddle converged", "neighbours_at_the_top_Å": "O 1.92, N 2.04, H 2.14, O 2.17, H 2.25, O 2.30", "next_site_eV": 1.05, "neighbours_there_Å": "H 1.84, O 2.01, N 2.07, N 2.12", "guest_moves_Å": 1.5, "film's_largest_move_Å": 2.2, "lesser_sites_passed": 1}, {"top_eV": 5.65, "neighbours_at_the_top_Å": "H 1.80, H 1.91, O 2.25, N 2.33", "next_site_eV": 2.29, "neighbours_there_Å": "H 1.78, H 1.83, N 2.13, C 2.25, O 2.48", "guest_moves_Å": 1.0, "film's_largest_move_Å": 5.2, "lesser_sites_passed": 5}, {"top_eV": 5.02, "neighbours_at_the_top_Å": "H 1.85, H 1.98, O 2.21, H 2.29, C 2.33, O 2.44, Si 2.70", "next_site_eV": 2.73, "neighbours_there_Å": "H 1.82, O 1.91, C 2.26, N 2.45, O 2.60, Si 2.70", "guest_moves_Å": 1.0, "film's_largest_move_Å": 2.1, "lesser_sites_passed": 1}, {"top_eV": 5.32, "neighbours_at_the_top_Å": "H 1.81, H 2.21, C 2.23, O 2.29, N 2.33, O 2.92", "next_site_eV": 1.17, "neighbours_there_Å": "O 2.00, N 2.06, N 2.28, N 2.39, O 2.40, Si 2.78", "guest_moves_Å": 5.0, "film's_largest_move_Å": 4.5, "lesser_sites_passed": 9}, {"top_eV": 4.29, "neighbours_at_the_top_Å": "O 1.99, H 2.06, O 2.07, N 2.14, Si 2.42, O 2.45, N 2.45", "next_site_eV": 1.68, "neighbours_there_Å": "O 1.95, O 1.96, H 2.08, N 2.11, N 2.15, O 2.63", "guest_moves_Å": 1.7, "film's_largest_move_Å": 3.4, "lesser_sites_passed": 3}, {"top_eV": 5.2, "neighbours_at_the_top_Å": "H 1.87, O 2.16, O 2.22, O 2.27, O 2.59, N 2.86", "next_site_eV": 4.28, "neighbours_there_Å": "H 1.83, O 1.87, N 2.27, Si 2.61, O 2.90", "guest_moves_Å": 8.6, "film's_largest_move_Å": 7.3, "lesser_sites_passed": 8}], "film's_bonds_changed_at_the_end": {"broken": {"Si–O": 1, "Si–H": 1, "N–H": 2}, "made": {"Si–O": 1, "N–H": 2, "C–H": 1}}, "lasting_change_in_the_film_eV": -3.37}}, "cell 2": {"search": "10 paths that a learned potential proposed, 661 pulls (255 of them drawing together atoms of the film that had lost a bond) and 15 bands met 340 sites and 80 converged saddles, in 32,787 force calls, of which the last 3,868 gained little or nothing.", "barrier_eV": {"r²SCAN": 4.49, "r²SCAN+rVV10": 4.45, "PBEsol": 4.07, "HSE06": 4.64, "DD-PBE0": 4.84}, "r²SCAN": {"lowest_site": {"film's_bonds_changed": {"broken": {"N–H": 2}}, "neighbours_Å": "H 1.83, H 1.83, N 2.08, N 2.16, O 2.33, O 2.58", "guest's_Bader_charge_e": 2.36, "cell's_moment_μB": 0, "lowest_empty_level": {"over_the_film's_valence_edge_eV": 4.28, "share_on_the_guest": 0.46}, "film's_strain_energy_eV": 10.43, "atoms_within_3.6_Å_of_the_guest_xyz": "H -1.74 0.54 -0.22; H 0.60 0.95 -1.44; N -0.04 -1.81 -1.01; N 1.57 0.75 1.29; O 1.05 -1.72 1.17; O -0.78 1.04 2.23; Si 2.08 -0.72 1.98; Si 0.69 -2.92 0.10; Si 0.72 1.77 2.34; Si -0.96 -2.05 -2.42; H 2.05 1.37 -2.28"}, "highest_top": {"distance_from_the_lowest_site_Å": 7.8, "film's_bonds_changed_since_then": {"broken": {"Si–C": 1, "C–H": 2}, "made": {"N–H": 2, "C–H": 1}}, "neighbours_Å": "H 1.80, C 2.09, O 2.53, N 2.54, O 2.60", "guest's_Bader_charge_e": 1.81, "cell's_moment_μB": 0.0, "guest's_Hirshfeld_moment_μB": 0.42, "highest_filled_level": {"over_the_film's_valence_edge_eV": 2.75, "share_on_the_guest": 0.15}, "lowest_empty_level": {"over_the_film's_valence_edge_eV": 3.67, "share_on_the_guest": 0.49}, "film's_strain_energy_eV": 7.08, "atoms_within_3.6_Å_of_the_guest_xyz": "H 0.88 1.57 -0.05; C -0.88 0.35 -1.86; O 1.66 -0.10 -1.90; N -1.37 0.59 2.06; O 0.11 -1.42 2.17; Si -0.86 2.21 -1.16; H -0.36 -2.65 -0.17; H -1.39 1.60 1.88; H -1.91 0.35 -2.21; Si 0.00 0.01 2.99; O 1.37 0.77 2.63; Si 0.42 0.13 -3.09; O -1.22 2.99 0.24"}, "hops": [{"top_eV": 3.71, "neighbours_at_the_top_Å": "H 1.80, N 2.01, H 2.35, H 2.52", "next_site_eV": 0.05, "neighbours_there_Å": "H 1.82, H 1.83, N 2.11, N 2.16, O 2.20", "guest_moves_Å": 2.5, "film's_largest_move_Å": 2.5}, {"top_eV": 3.31, "neighbours_at_the_top_Å": "H 1.82, H 1.83, N 2.04, O 2.29, N 2.62", "next_site_eV": 0.17, "neighbours_there_Å": "H 1.81, H 1.84, N 2.12, N 2.18, O 2.25", "guest_moves_Å": 0.3, "film's_largest_move_Å": 3.9, "lesser_sites_passed": 2}, {"top_eV": 4.35, "neighbours_at_the_top_Å": "H 1.82, N 2.04, O 2.36, H 2.64", "next_site_eV": 0.85, "neighbours_there_Å": "H 1.89, H 1.91, N 2.13, C 2.21, N 2.22, O 2.31, O 2.31", "guest_moves_Å": 4.5, "film's_largest_move_Å": 6.0, "lesser_sites_passed": 8}, {"top_eV": 4.12, "neighbours_at_the_top_Å": "H 1.86, H 1.90, C 1.99, O 2.10", "next_site_eV": 1.62, "neighbours_there_Å": "H 1.81, H 2.00, O 2.12, C 2.38, C 2.38, O 2.39, O 2.79", "guest_moves_Å": 4.5, "film's_largest_move_Å": 3.9, "lesser_sites_passed": 8}, {"top_eV": 4.49, "neighbours_at_the_top_Å": "H 1.80, C 2.09, O 2.53, N 2.54, O 2.60", "next_site_eV": 2.0, "neighbours_there_Å": "H 1.79, O 1.87, O 2.29, O 2.30, C 2.45", "guest_moves_Å": 3.2, "film's_largest_move_Å": 6.1, "lesser_sites_passed": 4}, {"top_eV": 3.84, "neighbours_at_the_top_Å": "H 1.79, O 1.84, O 2.19, O 2.28, O 2.64, N 3.05", "next_site_eV": 3.61, "neighbours_there_Å": "H 1.79, O 1.85, O 2.18, O 2.26, N 2.49, O 2.58", "guest_moves_Å": 2.0, "film's_largest_move_Å": 1.5}], "film's_bonds_changed_at_the_end": {"broken": {"Si–O": 1, "C–H": 2}, "made": {"Si–Si": 1, "N–H": 2, "C–H": 1}}, "lasting_change_in_the_film_eV": 2.27}}, "cell 3": {"search": "8 paths that a learned potential proposed, 726 pulls (211 of them drawing together atoms of the film that had lost a bond) and 16 bands met 326 sites and 65 converged saddles, in 31,979 force calls, of which the last 5,318 gained little or nothing.", "barrier_eV": {"r²SCAN": 4.71, "r²SCAN+rVV10": 4.66, "PBEsol": 4.48, "HSE06": 4.88, "DD-PBE0": 4.87}, "r²SCAN": {"lowest_site": {"film's_bonds_changed": {"broken": {"Si–O": 3}}, "neighbours_Å": "O 1.94, O 1.97, O 2.04, O 2.38, Si 2.59", "guest's_Bader_charge_e": 2.41, "cell's_moment_μB": 2.0, "guest's_Hirshfeld_moment_μB": 0.37, "highest_filled_level": {"over_the_film's_valence_edge_eV": 1.99, "share_on_the_guest": 0.15}, "lowest_empty_level": {"over_the_film's_valence_edge_eV": 3.48, "share_on_the_guest": 0.22}, "film's_strain_energy_eV": 11.81, "atoms_within_3.6_Å_of_the_guest_xyz": "O -1.83 0.58 -0.28; O -0.06 -0.91 1.74; O 0.38 1.75 -0.97; O 2.01 1.05 0.71; Si 0.33 -2.17 -1.37; Si 1.62 2.40 -0.24; H -1.50 2.67 0.60; Si -2.75 0.78 -1.58; O -2.76 -1.61 0.89; Si -0.05 -2.29 2.58; O -2.08 -0.22 -2.76; N 3.19 -1.36 0.95"}, "highest_top": {"distance_from_the_lowest_site_Å": 7.3, "film's_bonds_changed_since_then": {"broken": {"Si–C": 1, "C–H": 1}, "made": {"Si–H": 1, "Si–O": 3}}, "neighbours_Å": "H 2.06, C 2.18, O 2.22, H 2.24, N 2.29, N 2.85", "guest's_Bader_charge_e": 1.55, "cell's_moment_μB": 2.0, "guest's_Hirshfeld_moment_μB": 1.41, "highest_filled_level": {"over_the_film's_valence_edge_eV": 2.99, "share_on_the_guest": 0.56}, "film's_strain_energy_eV": 7.43, "atoms_within_3.6_Å_of_the_guest_xyz": "H 0.40 1.02 1.75; C 2.01 0.41 -0.74; O -1.35 -1.77 -0.01; H 2.10 -0.65 -0.41; N -1.79 0.20 1.42; H -2.49 0.83 1.03; N 0.72 -1.18 -2.49; Si -2.34 -1.40 1.29; Si -0.81 1.09 2.73; H -2.73 1.34 -1.12; Si 2.04 0.01 -2.51; O 2.21 -2.50 -0.72; Si -1.83 -2.62 -1.35"}, "hops": [{"top_eV": 2.9, "neighbours_at_the_top_Å": "O 1.96, O 2.04, H 2.37, C 2.40, O 2.47, Si 2.58, O 2.58", "next_site_eV": 2.16, "neighbours_there_Å": "O 1.97, O 2.04, C 2.32, O 2.46, Si 2.54, O 2.60", "guest_moves_Å": 1.7, "film's_largest_move_Å": 2.7, "lesser_sites_passed": 1}, {"top_eV": 3.66, "top_is": "the highest point of a pull or a band, as no saddle converged", "neighbours_at_the_top_Å": "C 2.16, O 2.20, Si 2.69, O 2.88", "next_site_eV": 1.93, "neighbours_there_Å": "C 2.17, O 2.17, O 2.23, O 2.44, Si 2.64, O 2.80", "guest_moves_Å": 1.4, "film's_largest_move_Å": 2.3, "lesser_sites_passed": 4}, {"top_eV": 4.19, "neighbours_at_the_top_Å": "C 2.12, O 2.19, Si 2.58, O 2.62, O 2.67", "next_site_eV": 2.59, "neighbours_there_Å": "H 1.88, C 2.22, N 2.25, H 2.29, C 2.30, O 2.44", "guest_moves_Å": 4.0, "film's_largest_move_Å": 2.4, "lesser_sites_passed": 3}, {"top_eV": 4.71, "neighbours_at_the_top_Å": "H 2.06, C 2.18, O 2.22, H 2.24, N 2.29, N 2.85", "next_site_eV": 3.39, "neighbours_there_Å": "H 2.04, C 2.21, O 2.24, H 2.25, N 2.33, N 2.87", "guest_moves_Å": 1.2, "film's_largest_move_Å": 2.4}, {"top_eV": 4.56, "neighbours_at_the_top_Å": "H 1.86, O 1.96, O 2.57, Si 2.62, O 2.80, O 2.83, O 2.92", "next_site_eV": 3.06, "neighbours_there_Å": "H 1.95, O 1.96, O 2.29, O 2.42, O 2.64, N 2.66, N 3.02", "guest_moves_Å": 4.4, "film's_largest_move_Å": 4.1, "lesser_sites_passed": 11}, {"top_eV": 4.49, "neighbours_at_the_top_Å": "O 1.89, H 1.90, O 2.28, N 2.31, O 2.79", "next_site_eV": 3.5, "neighbours_there_Å": "O 1.92, O 2.26, O 2.38, N 2.49, O 2.52", "guest_moves_Å": 3.8, "film's_largest_move_Å": 1.5}], "film's_bonds_changed_at_the_end": {"broken": {"Si–O": 2, "C–H": 1}, "made": {"Si–C": 1, "Si–O": 4, "Si–H": 1}}, "lasting_change_in_the_film_eV": 2.26}}}, "doubts": ["Some of these results are doubtful; see the notes after them."], "notes_on_the_results": {"doubts": ["At the highest top in cell 2, the state in r²SCAN, r²SCAN+rVV10, HSE06 and DD-PBE0 has opposite spins on different atoms, but the structure was found without spin.", "In cell 2 the guest leaves the film damaged, so a lower way probably exists, which may be a collective one.", "In cell 3 the guest leaves the film damaged, so a lower way probably exists, which may be a collective one."]}, "run_times": ["further relaxations at one charge, in r²SCAN at the searches' cutoff, in our DFT code, 3 runs (123 atoms): 95 to 170 s each on one H100.", "a stretch of the search for hops, in r²SCAN at the searches' cutoff, in our DFT code, 11 runs (123 atoms): 349 to 4,239 s each on one H100.", "searches for saddles and their ends with a learned potential, and not DFT, 8 runs (123 atoms): 669 to 828 s each on one shared H100.", "saddles from proposed paths, in r²SCAN at the searches' cutoff, in our DFT code, 4 runs (123 atoms): 240 to 855 s each on one H100.", "bands that could complete a lower chain, in r²SCAN at the searches' cutoff, in our DFT code, 3 runs (123 atoms): 82 to 144 s each on one H100.", "relaxations of the film with the guest taken out, in r²SCAN at the searches' cutoff, in our DFT code, 4 runs (122 atoms): 423 to 668 s each on 4 vCPUs (AMD EPYC 9755).", "single points in r²SCAN, with the search for lower states, in our DFT code, 13 runs (122 to 123 atoms): 54 to 1,328 s each on 8 vCPUs (AMD EPYC 9755).", "single points in r²SCAN, then r²SCAN+rVV10, then PBEsol, with the search for lower states, in our DFT code, 8 runs (123 atoms): 217 to 583 s each on 8 vCPUs (AMD EPYC 9755).", "single points in HSE06, then DD-PBE0, with the search for lower states, in our DFT code, 8 runs (123 atoms): 30 to 96 s each on one H100."]}